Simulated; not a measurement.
{"material": "LiAg2In", "structure_type": "space group Fm-3m", "space_group": "Fm-3m (225)", "method": "Plane-wave PAW DFT, on a perfect, fully ordered crystal. r²SCAN, PBEsol and RPBE each relaxed it at 0 K within its space group, and searched its primitive cell for a lower electronic or magnetic state. Each keeps its own lattice. The main method is r²SCAN, whose lattice and moments any further method takes, with no such search. Spin–orbit coupling is left out unless it's named. The linearised Boltzmann equation was solved with harmonic phonons and their couplings from density-functional perturbation theory. It leaves out thermal expansion, anharmonicity, defects, and scattering by other electrons or by spins. A mean resistivity is that of the mean conductivity. A mean free path is the Fermi surface's ρλ over the resistivity, unless it's weighted by the current.", "lab_check": "This method missed its lab check. At room temperature the main method differed from the measured phonon-limited resistivities of 10 compounds by a factor of 1.6 on average (7 too low). Studies of one compound can differ by 70%. It differed from 16 less certain values, most of which include defects' resistance, by a factor of 1.9 on average (15 too low).", "conventional_cell_by_method": {"r²SCAN": {"a_A": 6.5725}, "PBEsol": {"a_A": 6.5059}, "RPBE": {"a_A": 6.7443}}, "primitive_cell_in_r²SCAN": {"vectors_A": [[0.0, 3.2862, 3.2862], [3.2862, 0.0, 3.2862], [3.2862, 3.2862, 0.0]], "fractional_sites": [["Li", 0.0, 0.0, 0.0], ["Ag", 0.25, 0.25, 0.25], ["Ag", 0.75, 0.75, 0.75], ["In", 0.5, 0.5, 0.5]]}, "by_method": {"r²SCAN": {"resistivity_uohm_cm": {"295 K": 7.35, "373 K": 9.38, "673 K": 17.1}, "at_295_K": {"mean_free_path_nm": 13.0, "current_weighted_mean_free_path_nm": 13.6}, "on_the_0_K_Fermi_surface": {"electron_phonon_coupling": 0.442, "transport_coupling": 0.443, "log_mean_phonon_meV": 7.34, "squared_plasma_energy_eV2": 69.2}}, "PBEsol": {"resistivity_uohm_cm": {"295 K": 6.86, "373 K": 8.76, "673 K": 16.0}, "at_295_K": {"mean_free_path_nm": 13.6, "current_weighted_mean_free_path_nm": 14.3}, "on_the_0_K_Fermi_surface": {"electron_phonon_coupling": 0.403, "transport_coupling": 0.409, "log_mean_phonon_meV": 7.37, "squared_plasma_energy_eV2": 68.1}}, "RPBE": {"resistivity_uohm_cm": {"295 K": 8.94, "373 K": 11.4, "673 K": 20.8}, "at_295_K": {"mean_free_path_nm": 11.3, "current_weighted_mean_free_path_nm": 11.9}, "on_the_0_K_Fermi_surface": {"electron_phonon_coupling": 0.474, "transport_coupling": 0.463, "log_mean_phonon_meV": 6.61, "squared_plasma_energy_eV2": 59.8}}, "r²SCAN with spin–orbit coupling": {"resistivity_uohm_cm": {"295 K": 7.51, "373 K": 9.58, "673 K": 17.5}, "at_295_K": {"mean_free_path_nm": 12.7, "current_weighted_mean_free_path_nm": 13.3}, "on_the_0_K_Fermi_surface": {"electron_phonon_coupling": 0.447, "transport_coupling": 0.45, "log_mean_phonon_meV": 7.29, "squared_plasma_energy_eV2": 68.7}}}, "mean_resistivity_at_295_K": {"range_across_methods_as_percent_of_their_mean": 27.0, "over_copper's_in_the_same_functional": {"r²SCAN": 4.43, "PBEsol": 4.23, "RPBE": 4.79, "r²SCAN with spin–orbit coupling": 4.53}}, "convergence_in_r²SCAN_at_295_K": {"meshes": {"electrons": [16, 16, 16], "phonons": [4, 4, 4], "scattering": [16, 16, 16]}, "compared_with": "only a scattering mesh of half the divisions", "largest_change_of_the_resistivity_along_an_axis_percent": 0.2}, "run_times": ["r²SCAN relaxation of the crystal, with a search for lower electronic states, in the DFT code (4 atoms): 31 s on 32 vCPUs (Intel Xeon).", "PBEsol relaxation of the crystal, with a search for lower electronic states, in the DFT code (4 atoms): 25 s on 32 vCPUs (AMD EPYC 9755).", "RPBE relaxation of the crystal, with a search for lower electronic states, in the DFT code (4 atoms): 51 s on 32 vCPUs (Intel Xeon).", "r²SCAN phonons and phonon-limited resistivity, in the DFT code, 2 runs (4 atoms): 39 to 41 s each on one H100.", "PBEsol phonons and phonon-limited resistivity, in the DFT code, 2 runs (4 atoms): 32 to 40 s each on one H100.", "RPBE phonons and phonon-limited resistivity, in the DFT code, 2 runs (4 atoms): 44 to 45 s each on one H100.", "r²SCAN with spin–orbit coupling phonons and phonon-limited resistivity, in the DFT code, 2 runs (4 atoms): 80 to 127 s each on one H100."]}